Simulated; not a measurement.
{"material": "V(110) on SrHfO₃(001) (orthorhombic perovskite structure)", "family": "metal films on oxides and halides", "design": {"metal": "V(110)", "substrate": "SrHfO3(001)"}, "interface": "V(110) on SrHfO₃(001) (orthorhombic perovskite structure)", "metal_structure": "bcc", "model": "A clean film on a clean face, at 0 K. It is strained to a common cell with at least six of its atoms to a layer, and never to a smaller one or a multiple of that, even where the two lattices match, so it usually meets the face at many different sites. The work of adhesion is the work to part them, or twice the metal's surface energy if that is less. The contact angle follows from it by the Young–Dupré equation.", "method": "r²SCAN+rVV10 with PAW at 450 eV, in the DFT code. The learned potential PET-MAD searched for the face's reconstruction and the film's placing, and DFT relaxed the lowest that it found, with the ceramic's lower half held and the film's outer layers rigid. There is no dipole correction. Each material's crystal and surface energy, and an insulator's band edges, were calculated once beforehand, and aren't among this design's timed runs.", "check_against_measurements": {"summary": "The work of adhesion was compared with published wetting, mostly read at second hand (Harding 1970, Ogino 1973, Li 1992, Gladkikh 2015, and others). Nearly all is of liquid drops, whose works were divided by 0.78, the median ratio of the liquids' measured tensions to the calculated surface energies. On 46 pairs, changes were 0.73 J/m² off, against 0.84 for predicting none, but changes of substrate alone were no better than predicting none, and Fe, Co and Ni on silica came out about 1 J/m² too low. So the least change is supported only for a change of metal. A single contact angle, fitted to all pairs, does better, at 0.60. Pairs that reacted in the laboratory were left out, though some are allowed here, such as Ti on MgO. The angle was not scored, and the height and the barrier are unchecked. Three pairs that were found later, on Y₂O₃ and BaTiO₃, were missed by 0.4 to 0.6 J/m², and leave those figures nearly as they are. Only 16 of the listed crystals were compared, so the rest are unchecked, as are films of Sb, Bi and compounds.", "properties": {"work of adhesion": {"bar": "missed, with an error in a change of 0.73 J/m² where at most 0.45 was allowed, and 73% of signs right where 80% were needed", "least_change_taken_as_resolved": "0.8 J/m²"}}, "failed": {"a work of adhesion's change between two substrates": "an error in a change of 0.68 J/m², against a bar of 0.45 and 0.60 for predicting no change"}}, "known_limit": "The work to part is the strained film's, while the metal's surface energy is the unstrained one. The contact angle, the cap on the work of adhesion and any interface energy therefore mix the two, and may be biased where the strain changes the film's area by over 5%, as it does in this cell. The size of that bias wasn't calculated.", "caution": "Some of these results are doubtful; see the notes after them.", "work_of_adhesion_J_per_m2": 2.46, "work_to_part_J_per_m2": 2.46, "work_to_part_before_sides_relax_J_per_m2": 3.99, "work_to_part_by_PET_MAD_J_per_m2": 2.22, "given_back_as_sides_relax_J_per_m2": {"film": 0.17, "ceramic": 1.36}, "contact_angle_degrees": 99, "metal_surface_energy_J_per_m2": 2.92, "ceramic_surface_energy_mean_of_both_faces_J_per_m2": 1.63, "first_layer_above_highest_ceramic_atom_angstrom": 1.39, "first_layer_to_nearest_ceramic_atom": {"V–O": {"least_angstrom": 2.01, "mean_angstrom": 2.35, "film_atoms": 8, "film_atoms_near_the_least": 6, "near_means_within_angstrom": 0.35}, "V–Sr": {"least_angstrom": 3.04, "mean_angstrom": 3.6, "film_atoms": 8, "film_atoms_near_the_least": 3, "near_means_within_angstrom": 0.35}, "V–Hf": {"least_angstrom": 2.82, "mean_angstrom": 3.4, "film_atoms": 8, "film_atoms_near_the_least": 2, "near_means_within_angstrom": 0.35}}, "in_the_top_angstrom_of_a_cell_of_the_bare_face": "4 O, 2 Sr and 2 Hf", "area_angstrom2": 47.1, "film_principal_strains": [-0.0287, -0.033], "angle_as_laid_between_film_shortest_in_plane_bond_and_face_shortest_repeat_degrees": 54.6, "k_mesh": [5, 3, 1], "electron_barrier_with_HSE06_edges_eV": 1.06, "ceramic_HSE06_gap_on_its_mesh_eV": 5.88, "barrier_range_over_the_middle_atoms_eV": 0.39, "barrier_definition": "The bulk's HSE06 conduction edge, lined up on the electrostatic potential at the slab's middle atoms, less the slab's r²SCAN+rVV10 Fermi level. The range is the span of those atoms' line-ups. That span is between single sites of a thin, relaxed slab, and isn't the mean's error. In 173 test designs the innermost atoms alone moved the mean by at most about 0.25 eV.", "bulk_HSE06_and_r2SCAN_edges_seconds_on_16_CPUs": 79, "crystals": ["SrHfO₃ is indexed in Pnma, with a = 5.781 Å, b = 8.139 Å, c = 5.754 Å, as DFT relaxed it. It started from the Materials Project's entry mp-3378, which PET-MAD relaxed first."], "structure_relaxed_by_PET_MAD": {"cell_angstrom": [[5.781, 0.0, 0.0], [0.0, 8.139, 0.0], [0.0, 0.0, 29.811]], "elements": ["O", "O", "O", "Sr", "Hf", "Hf", "Sr", "O", "O", "O", "O", "O", "O", "Sr", "Hf", "Hf", "Sr", "O", "O", "O", "O", "O", "O", "Sr", "Hf", "Hf", "Sr", "O", "O", "O", "O", "O", "O", "Sr", "Hf", "Hf", "Sr", "O", "O", "O", "V", "V", "V", "V", "V", "V", "V", "V", "V", "V", "V", "V", "V", "V", "V", "V", "V", "V", "V", "V", "V", "V", "V", "V", "V", "V", "V", "V", "V", "V", "V", "V"], "positions_angstrom": [[3.882, 8.093, 5.5], [3.882, 4.115, 5.5], [0.201, 2.034, 6.038], [2.731, 6.104, 6.349], [5.54, 0.048, 6.476], [5.539, 4.021, 6.476], [2.749, 2.035, 6.189], [0.145, 6.104, 6.472], [1.655, 3.899, 7.608], [1.655, 0.17, 7.608], [4.643, 0.25, 8.194], [4.643, 3.819, 8.194], [3.046, 6.104, 8.876], [0.161, 2.034, 9.342], [2.835, 8.123, 9.261], [2.835, 4.086, 9.261], [5.63, 6.104, 9.324], [2.79, 2.035, 9.632], [1.257, 4.371, 10.546], [1.257, 7.838, 10.546], [4.115, 7.889, 10.979], [4.115, 4.314, 10.981], [5.669, 2.034, 11.907], [2.77, 6.101, 12.144], [5.762, 8.12, 12.163], [5.763, 4.086, 12.163], [2.982, 2.033, 12.185], [0.148, 6.103, 12.453], [1.577, 3.748, 13.537], [1.572, 0.317, 13.54], [4.504, 0.095, 13.86], [4.507, 3.97, 13.861], [2.77, 6.103, 14.644], [5.863, 2.033, 14.834], [2.915, -0.054, 15.146], [2.916, 4.12, 15.146], [5.801, 6.105, 14.875], [3.113, 2.033, 15.435], [1.031, 4.306, 16.438], [1.03, 7.905, 16.44], [6.731, 6.1, 17.828], [5.231, 4.089, 17.709], [6.594, 10.168, 17.991], [5.226, 8.113, 17.709], [3.837, 6.098, 17.872], [8.103, 4.081, 17.939], [3.671, 10.169, 17.428], [8.103, 8.119, 17.939], [8.133, 6.102, 20.014], [6.657, 4.063, 19.997], [8.105, 10.173, 19.982], [6.656, 8.14, 19.998], [5.24, 6.103, 19.965], [3.802, 4.08, 19.993], [5.201, 10.174, 19.934], [3.801, 8.13, 19.991], [6.671, 6.107, 22.207], [5.226, 4.072, 22.207], [6.671, 10.176, 22.207], [5.226, 8.142, 22.207], [3.78, 6.107, 22.207], [8.116, 4.072, 22.207], [3.78, 10.176, 22.207], [8.116, 8.142, 22.207], [8.116, 6.107, 24.311], [6.671, 4.072, 24.311], [8.116, 10.176, 24.311], [6.671, 8.142, 24.311], [5.226, 6.107, 24.311], [3.78, 4.072, 24.311], [5.226, 10.176, 24.311], [3.78, 8.142, 24.311]]}, "structure_relaxed_by_DFT": {"cell_angstrom": [[5.781, 0.0, 0.0], [0.0, 8.139, 0.0], [0.0, 0.0, 29.811]], "elements": ["O", "O", "O", "Sr", "Hf", "Hf", "Sr", "O", "O", "O", "O", "O", "O", "Sr", "Hf", "Hf", "Sr", "O", "O", "O", "O", "O", "O", "Sr", "Hf", "Hf", "Sr", "O", "O", "O", "O", "O", "O", "Sr", "Hf", "Hf", "Sr", "O", "O", "O", "V", "V", "V", "V", "V", "V", "V", "V", "V", "V", "V", "V", "V", "V", "V", "V", "V", "V", "V", "V", "V", "V", "V", "V", "V", "V", "V", "V", "V", "V", "V", "V"], "positions_angstrom": [[3.882, 8.093, 5.5], [3.882, 4.115, 5.5], [0.201, 2.034, 6.038], [2.731, 6.104, 6.349], [5.54, 0.048, 6.476], [5.539, 4.021, 6.476], [2.749, 2.035, 6.189], [0.145, 6.104, 6.472], [1.655, 3.899, 7.608], [1.655, 0.17, 7.608], [4.643, 0.25, 8.194], [4.643, 3.819, 8.194], [3.046, 6.104, 8.876], [0.161, 2.034, 9.342], [2.835, 8.123, 9.261], [2.835, 4.086, 9.261], [5.63, 6.104, 9.324], [2.79, 2.035, 9.632], [1.257, 4.371, 10.546], [1.257, 7.838, 10.546], [4.111, 7.881, 10.946], [4.111, 4.327, 10.946], [5.659, 2.034, 11.849], [2.754, 6.104, 12.121], [5.748, 8.128, 12.164], [5.748, 4.08, 12.164], [2.978, 2.034, 12.215], [0.123, 6.104, 12.427], [1.557, 3.738, 13.504], [1.557, 0.331, 13.504], [4.494, 0.112, 13.83], [4.494, 3.956, 13.83], [2.735, 6.104, 14.574], [5.855, 2.034, 14.862], [2.877, -0.059, 15.117], [2.877, 4.127, 15.116], [5.785, 6.104, 14.864], [3.091, 2.034, 15.364], [1.042, 4.323, 16.378], [1.043, 7.884, 16.378], [6.732, 6.104, 17.757], [5.224, 4.077, 17.707], [6.598, 10.174, 17.959], [5.224, 8.133, 17.707], [3.841, 6.104, 17.83], [8.125, 4.091, 17.887], [3.663, 10.174, 17.374], [8.125, 8.118, 17.887], [8.174, 6.105, 19.986], [6.668, 4.079, 19.979], [8.096, 10.174, 19.943], [6.667, 8.131, 19.978], [5.239, 6.105, 19.949], [3.802, 4.064, 19.956], [5.231, 10.174, 19.912], [3.802, 8.147, 19.956], [6.686, 6.105, 22.127], [5.24, 4.07, 22.127], [6.686, 10.175, 22.127], [5.24, 8.14, 22.127], [3.795, 6.105, 22.127], [8.131, 4.07, 22.127], [3.795, 10.175, 22.127], [8.131, 8.14, 22.127], [8.131, 6.105, 24.231], [6.686, 4.07, 24.231], [8.131, 10.175, 24.231], [6.686, 8.14, 24.231], [5.24, 6.105, 24.231], [3.795, 4.07, 24.231], [5.24, 10.175, 24.231], [3.795, 8.14, 24.231]]}, "notes_on_the_results": {"warnings": ["The ceramic's top, from which the height is taken, is at its highest O, and 0.41 Å above the bare face's. Of the atoms in its outer 1 Å, 2 of 4 O have risen by 0.41 Å, 2 of 2 Hf have risen by 0.12 Å, 1 of 4 O has sunk by 0.42 Å and 2 of 2 Sr have sunk by 0.26 to 0.44 Å. The rest have kept their heights within 0.1 Å."]}, "run_times": ["search of a film's placings with PET-MAD (72 atoms): 85 s on 16 vCPUs (AMD EPYC).", "r²SCAN+rVV10 relaxation of a slab, 5 runs (32 to 72 atoms): 42 to 434 s each on 16 vCPUs (AMD EPYC, Intel Xeon).", "r²SCAN+rVV10 levels of a slab (72 atoms): 43 s on 16 vCPUs (AMD EPYC)."]}